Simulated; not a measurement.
{"title": "HF breaking the Si–O back bond of (*O)₂SiF₂, with H₂O as the proton's relay, on amorphous SiO₂ with 1.4 free OH per nm² (after 1 HF), at site 2", "sort": "cleavage of a back bond", "process": "chemical etching, by neutral molecules or atoms in a vacuum, with no ions, light or solvent", "equation": "(*O)₂SiF₂ + HF(g) + H₂O(g) → (*O)SiF₃ + *OH + H₂O(g)", "notation": "A star marks an atom that is bound to the rest of the solid, a dot a dangling bond, and (g) one molecule or atom in the gas.", "surface": "amorphous SiO₂ with 1.4 free OH per nm². On the reacting Si atom, F took the place of OH. The surface had already been through (*O)₃SiF + HF(g) → (*O)₂SiF₂ + *OH. Each earlier step gave the lowest such product that a search found, whatever its barrier. The values are those of this slab's site 2 alone, and a glass's other sites can differ widely, even with the same formula.", "molecules": ["HF, hydrogen fluoride", "H₂O, water"], "series": [{"series": "A molecule breaks one of a surface atom's bonds (the etchant: HF; the surface: amorphous SiO₂ with 1.4 free OH per nm²; the site: 2; the bond: to *O (a back bond); the atom's end groups: F₂; the atom's bonds to the solid: 2; the earlier steps: 1 × HF)", "what_changes": "the proton's relay", "here": "H₂O"}, {"series": "A molecule breaks one of a surface atom's bonds (the etchant: HF; the proton's relay: H₂O; the atom's end groups: F₂; the atom's bonds to the solid: 2; the earlier steps: 1 × HF; the kind of bond: one to the solid)", "what_changes": "the surface and its site, and where an atom has unlike bonds the one that breaks", "here": "amorphous SiO₂ with 1.4 free OH per nm²; site 2; (*O)₂SiF₂; bond to *O (a back bond)"}, {"series": "A molecule breaks one of a surface atom's bonds (the etchant: HF; the proton's relay: H₂O; the surface: amorphous SiO₂ with 1.4 free OH per nm²; the site: 2; the atom's end groups at first: F; the kind of bond: one to the solid; the earlier steps' gas: HF)", "what_changes": "the number of earlier steps on that atom", "here": "1, (*O)₂SiF₂, bond to *O (a back bond)"}], "method": {"slab": "The slab was cut from a glass that the learned potential PET-MAD-S 1.6 quenched from the melt, and that r²SCAN+rVV10 relaxed to zero stress. Its lower part is held, and the cut bonds there are capped with H or OH. That potential chose which silanols to condense, and annealed the top, and r²SCAN+rVV10 then chose among several forms. For this record DFT relaxed all but the 34 held atoms of the slab's 96 (Si₂₉H₈O₅₇F₂), in a periodic cell of 12.05 by 12.04 Å at 91° (1.45 nm²) that is 25 Å high. The cell's sides and the held atoms' places were set beforehand, with our DFT code, another plane-wave PAW code.", "dft": "Plane-wave PAW DFT in VASP 6.6.1, with a cutoff of 500 eV, the Γ point alone, Gaussian smearing of 0.01 eV and a dipole correction. Each gas is one molecule in a box, at the same cutoff. The PAW datasets are VASP's F_GW_new, H_GW, O_GW_new and Si, whose projectors are applied in real space on slabs. Structures were converged on r²SCAN+rVV10's own forces, to 0.03 eV/Å unless a doubt says otherwise, by our optimiser, in which a learned potential only chooses the next point. Each energy is then a single point from a fresh start, with its total moment held at a whole number. Where a closed shell on a slab had orbitals that polarise easily, or a narrow gap, a start with opposed moments was tried too, and a triplet if that won, if the gap was narrow or, in r²SCAN+rVV10, if one atom had filled and empty levels close together. A molecule with a small gap was tried at other total moments. Other methods began from r²SCAN+rVV10's moments, and on a slab kept an open shell's total. The lowest state is given, and that search can miss a lower one. The values in HSE06-D3(BJ), rev-vdW-DF2 and RPBE are such single points on r²SCAN+rVV10's structures, and not those methods' own minima or saddles. RPBE has no dispersion term, so can put a state that dispersion binds, as it does a large adsorbed molecule, far too high. Short launches in RPBE start each run, seed its spins, and print the charges of r²SCAN+rVV10's orbitals, which they then hold still. Their energies and forces, of which VASP can warn, aren't used. HSE06's exact exchange is on VASP's coarser grid (PRECFOCK = Fast), which by an estimate puts about 1% of such cases off by 0.02 to 0.05 eV, or over 10% of a small value.", "search": "Paths were searched with the potential PET-MAD (PET-MAD-S 1.6, learned from r²SCAN without spin), with D3(BJ) added. From 2 choices of reacting atoms it relaxed 179 poses with the bonds half made, tried to climb from 32 of them to saddles, and drove the bonds from 16 other starts, and found 22 paths, repeats included. 7 of the lowest paths were then tried in DFT. The record gives one that runs downhill from the gas if there is one, and otherwise the lowest, preferring those without side reactions. Each saddle has a negative curvature in DFT, and was followed down on both sides. A lower path, or another reaction altogether, may exist. Any barrier between the gas and the path's start wasn't searched for in DFT. Beside those counts, a second search from 40 new starts, with another learned potential, offered DFT two further paths. The lowest product was also sought by a second search, from new starts. Adsorbed forms were then sought again, by 234 relaxations on PET-MAD, this time also keeping those in which a proton passes to a base. DFT relaxed none of the new forms.", "clusters": "A value “on a cluster” is the slab's in HSE06-D3(BJ), plus the named method's less HSE06-D3(BJ)'s on H17F3O8Si5, which is cut from each structure around the reacting atoms, with H on its 14 cut bonds. A gas is its own cluster. Those runs are PySCF's, all-electron and scalar-relativistic (X2C), with density fitting and no counterpoise correction. The functionals are in x2c-TZVPPall with added diffuse functions, and the VV10 and rVV10 terms are evaluated on densities that were converged without them. Whatever the cluster leaves out, such as most of a molecule's binding by dispersion, stays the hybrid's. As a test of the cut, the change from r²SCAN+rVV10 to HSE06-D3(BJ) in the reaction energy differs by 0.02 eV between cluster and slab, or 5% of that value. In six steps of deposition, ωB97M-V's values on a cluster lay a mean 0.07 eV (6%) from its values on the whole slab in our DFT code, mostly binding more, and 0.19 eV (25%) for one adsorption.", "zero_point_terms": "They are harmonic, from the vibrations of 11 atoms at and around the reacting bonds, with all the others held. DFT's are from central differences of 0.03 Å, which soften the turning of an X–H, so that a free H₂'s or HF's reads up to about 200i cm⁻¹. "}, "known_errors": ["Where 17 saddles from the same search were set against experiments, mostly for small molecules on silicon and metals, r²SCAN+rVV10's energy from the gas was off by 0.38 eV on average (70% of their mean size), and too low in 16. Against seven measured activation energies of eliminations from silanes, halodisilanes and germanes in the gas, r²SCAN+rVV10 with zero-point terms was off by 0.18 eV on average (8%), and missed our mark on the changes between like reactions (0.28 eV off, or about 100% of their mean size). On those molecules ωB97M-V (7%) and CCSD(T) (5%) met our marks. The highest step of one atom's removal didn't predict the measured activation energies of eight whole etches of Si and SiO₂, and missed our mark. Three of those, all by halogens or their atoms, had a stage for which no path to a stable product was found, and the other five were off by 0.8 eV on average (about 80%). These checks, and any counts of repeated searches, are from calculations in our DFT code, another code. The quickest 26 of 28 steps that were searched afresh in both codes had the same sort of outcome, though in one a search found only a part of the path. Their r²SCAN+rVV10 barriers and other energies differed by a mean 0.018 eV (under 2%), and by at most 0.05 eV but for two reaction energies (0.13 and 0.28 eV), whose searches probably found different products. The other 2 weren't compared.", "In a random 44 steps with a whole barrier, a harder search from another seed moved that by a mean 0.04 eV (3%), and lowered no highest saddle by over 0.05 eV, but in two it found only a barrier 0.3 or 0.5 eV (5 or 48%) higher. Of eight with a partial or stray path, it lowered one by 1.05 eV (75% of those barriers' mean). Of 11 with no barrier, it gave a saddle in one. ", "Energies are electronic ones, extrapolated to no smearing, with no zero-point, thermal or entropy terms and no spin–orbit coupling. They hold for this slab and coverage, and the slab's size wasn't varied for this case.", "A lower adsorbed form may still lie nearby. ", "A surface that earlier steps prepared may not be in its lowest form. "], "doubts": ["This is one patch of 1.5 nm² of one glass, whose sites differ from each other and from other patches'. It has strained small rings, and hollows about 5 Å deep. Its two silanols are a vicinal pair, with no hydrogen bond. One top Si is strongly flattened, and may be unusually reactive.", "Some of these results are doubtful; see the notes after them."], "reacting_bonds": {"mechanism_searched": "The reacting Si atom gains F, and the O atom from which it parts gains H. The proton goes by way of H₂O, which takes it and gives up one of its own.", "site_and_mechanism": "by a relay", "bonds_to_form": ["Si72–F97", "O99–H98", "O70–H100"], "bonds_to_break": ["F97–H98", "O99–H100", "Si72–O70"]}, "outcome": "Three saddles were found on the path. The step's largest rise is from the path's end to the products apart.", "values": [{"quantity": "barrier, for a later part of the step", "definition": "The energy of saddle 3 less that of the adsorbed complex. It's the path's largest rise from a minimum to a later saddle. The path itself starts 0.06 eV above the latter, and no barrier between those two was calculated. Each method takes its own largest such value, among the sound states that it calculated, so in RPBE it's from the adsorbed complex to saddle 1.", "eV": {"r²SCAN+rVV10": 0.46, "HSE06-D3(BJ)": 0.49, "rev-vdW-DF2": 0.49, "RPBE": 0.64, "ωB97M-V on a cluster": 0.4}, "agreement": "The slab's 3 methods with dispersion span 0.03 eV, or 7% of r²SCAN+rVV10's value.", "zero_point_term_to_add_eV": {"r²SCAN+rVV10": -0.01}}, {"quantity": "saddle's energy from the gas, for a later part of the step", "definition": "The energy of saddle 3 less that of the reactants apart. It's negative where the saddle lies below the gas's level. Each method takes its own largest such value, among the sound states that it calculated, so in RPBE it's from the reactants apart to saddle 1.", "eV": {"r²SCAN+rVV10": -0.78, "HSE06-D3(BJ)": -0.65, "rev-vdW-DF2": -0.64, "RPBE": 0.08, "ωB97M-V on a cluster": -0.7}, "agreement": "The slab's 3 methods with dispersion agree on the sign, and span 0.14 eV, or 18% of r²SCAN+rVV10's value. RPBE, without dispersion, has the opposite sign to r²SCAN+rVV10.", "zero_point_term_to_add_eV": {"r²SCAN+rVV10": 0.15}}, {"quantity": "reverse barrier, for a part of the step", "definition": "The energy of saddle 3 less that of the path's end. It's the largest such rise on the way back from the path's end. Each method takes its own largest such value, among the sound states that it calculated, so in RPBE it's from the path's end to saddle 1.", "eV": {"r²SCAN+rVV10": 0.85, "HSE06-D3(BJ)": 0.79, "rev-vdW-DF2": 0.74, "RPBE": 0.82, "ωB97M-V on a cluster": 0.81}, "agreement": "The slab's 3 methods with dispersion span 0.11 eV, or 13% of r²SCAN+rVV10's value.", "zero_point_term_to_add_eV": {"r²SCAN+rVV10": -0.06}}, {"quantity": "largest rise", "definition": "Each method's own largest rise from one state to a later one, between the reactants and the products, among the states that it calculated. In r²SCAN+rVV10 it's from the path's end to the products apart. In r²SCAN+rVV10 its surface after the step lies 0.15 eV above the lowest product found, so a better way to the gas may need up to that much less.", "eV": {"r²SCAN+rVV10": 1.21, "HSE06-D3(BJ)": 1.11, "rev-vdW-DF2": 1.06, "RPBE": 0.64, "ωB97M-V on a cluster": 1.16}, "agreement": "The slab's 3 methods with dispersion span 0.15 eV, or 12% of r²SCAN+rVV10's value.", "zero_point_term_to_add_eV": {"r²SCAN+rVV10": -0.13}}, {"quantity": "adsorption energy", "definition": "The energy of the adsorbed complex less that of the reactants apart. It's negative where the gas binds, before it reacts. Only places near the reacting sites were searched.", "eV": {"r²SCAN+rVV10": -1.24, "HSE06-D3(BJ)": -1.13, "rev-vdW-DF2": -1.13, "RPBE": -0.56, "ωB97M-V on a cluster": -1.1}, "agreement": "The slab's 3 methods with dispersion agree on the sign, and span 0.11 eV, or 9% of r²SCAN+rVV10's value. RPBE, without dispersion, has the same sign as r²SCAN+rVV10.", "zero_point_term_to_add_eV": {"r²SCAN+rVV10": 0.17}}, {"quantity": "reaction energy", "definition": "The energy of the products apart less that of the reactants apart. It's negative where the step releases energy. The surface after was relaxed from this path's end, and may not be in its lowest form.", "eV": {"r²SCAN+rVV10": -0.42, "HSE06-D3(BJ)": -0.33, "rev-vdW-DF2": -0.32, "RPBE": -0.11, "ωB97M-V on a cluster": -0.35}, "agreement": "The slab's 3 methods with dispersion agree on the sign, and span 0.10 eV, or 24% of r²SCAN+rVV10's value. RPBE, without dispersion, has the same sign as r²SCAN+rVV10.", "zero_point_term_to_add_eV": {"r²SCAN+rVV10": 0.09}}, {"quantity": "reaction energy to the lowest product found", "definition": "The same equation's energy, to the lowest product of a separate search over sites and conformers, which a learned potential proposed and DFT relaxed. No path to that product was calculated. This case's series take this value. Its route or site: by a relay. In it O60 is bonded to H100 and Si46; Si72 is bonded to F94, F95, F97 and O70; F97 is bonded to Si72; H100 is bonded to O60.", "eV": {"r²SCAN+rVV10": -0.57, "HSE06-D3(BJ)": -0.55, "rev-vdW-DF2": -0.57, "RPBE": -0.59}, "agreement": "The slab's 3 methods with dispersion agree on the sign, and span 0.02 eV, or 4% of r²SCAN+rVV10's value. RPBE, without dispersion, has the same sign as r²SCAN+rVV10."}, {"quantity": "reaction energy before anything leaves", "definition": "The energy of the path's end less that of the reactants apart.", "eV": {"r²SCAN+rVV10": -1.62, "HSE06-D3(BJ)": -1.44, "rev-vdW-DF2": -1.38, "RPBE": -0.73, "ωB97M-V on a cluster": -1.51}, "agreement": "The slab's 3 methods with dispersion agree on the sign, and span 0.24 eV, or 15% of r²SCAN+rVV10's value. RPBE, without dispersion, has the same sign as r²SCAN+rVV10.", "zero_point_term_to_add_eV": {"r²SCAN+rVV10": 0.22}}, {"quantity": "desorption energy of what leaves", "definition": "The energy of the products apart less that of the path's end. It includes the surface's relaxation afterwards, and no barrier to it was searched for. In r²SCAN+rVV10 its surface after the step lies 0.15 eV above the lowest product found, so a better way to the gas may need up to that much less.", "eV": {"r²SCAN+rVV10": 1.21, "HSE06-D3(BJ)": 1.11, "rev-vdW-DF2": 1.06, "RPBE": 0.62, "ωB97M-V on a cluster": 1.16}, "agreement": "The slab's 3 methods with dispersion agree on the sign, and span 0.15 eV, or 12% of r²SCAN+rVV10's value. RPBE, without dispersion, has the same sign as r²SCAN+rVV10.", "zero_point_term_to_add_eV": {"r²SCAN+rVV10": -0.13}}], "notes": ["Where two minima follow each other on the path, the saddle between them wasn't located. They can differ in conformation or in bonding.", "The first search's path had its top at -0.78 eV from the reactants apart in r²SCAN+rVV10, and a saddle at which none of the step's bonds was clearly changing. So the search was repeated from another seed. That gave a path whose saddles and end reach -0.78 eV, and whose reaction energy, with any further reactions, is -0.42 eV. It was less sound or not clearly better, so this record gives the first. The first's reaction energy is -0.42 eV.", "No rate is given, since the barrier or the vibrations that were calculated don't support one.", "ωB97M-V on a cluster gave no energy for saddle 1. Its cluster would reach round the periodic cell."], "states": {"about": "All of these are r²SCAN+rVV10's, unless a key names another method. An atom's number is its place in the cell, and a bonded neighbour is any atom within about 1.3 times the sum of the covalent radii, which at a saddle can be a mere contact. Energies count from the surface before the step, with any arriving gas far away. An imaginary wavenumber is from DFT's curvature along a direction that the optimiser's model gave, so its size is roughly a lower limit. Stiff vibrations are the harmonic ones above 1300 cm⁻¹, of the atoms around the reacting bonds alone. A slab's gap and edges are those of the whole thin slab at its k-points, surface states and underside included, so they aren't the material's own. Where a molecule has no bound empty level, its LUMO is a state of its box. The dipole is the whole cell's, and is positive where its positive end is on top. Bader's charges are from VASP's smooth valence density, in basins that critic2 found, and in tests lay up to 0.23 e from those of our DFT code (about 6% of Si's, and 10% of H's). ", "in_order": [{"state": "the surface before the step", "is": "a minimum", "lengths_Å": {"Si72–O70": 1.6}, "bonded_neighbours_Å": {"O70": "Si72 1.60, Si79 1.64", "Si72": "F94 1.58, F95 1.58, O60 1.59, O70 1.60"}, "bader_charges_e": {"O70": -1.61, "Si72": 3.27}, "gap_eV": {"r²SCAN+rVV10": 5.88, "HSE06-D3(BJ)": 7.01}, "band_edges_from_the_vacuum_eV": {"r²SCAN+rVV10": {"highest_filled": -8.13, "lowest_empty": -2.26}, "HSE06-D3(BJ)": {"highest_filled": -9.08, "lowest_empty": -2.07}}, "dipole_e_Å": -0.67, "angles_deg": {"Si72–O70–Si79": 126}}, {"state": "the first arriving gas", "is": "a molecule of HF", "lengths_Å": {"F97–H98": 0.92}, "stiff_vibrations_per_cm": [4055], "bonded_neighbours_Å": {"F97": "H98 0.92", "H98": "F97 0.92"}, "bader_charges_e": {"F97": -0.77, "H98": 0.77}, "homo_lumo_gap_eV": {"r²SCAN+rVV10": 9.72, "HSE06-D3(BJ)": 10.73}}, {"state": "the second arriving gas", "is": "a molecule of H₂O", "lengths_Å": {"O99–H100": 0.96}, "stiff_vibrations_per_cm": [1629, 3778, 3882], "bonded_neighbours_Å": {"O99": "H100 0.96, H101 0.96", "H100": "O99 0.96"}, "bader_charges_e": {"O99": -1.25, "H100": 0.62}, "homo_lumo_gap_eV": {"r²SCAN+rVV10": 7.19, "HSE06-D3(BJ)": 7.95}}, {"state": "the adsorbed complex", "is": "a minimum off the path, the lowest that was found with the gas whole, which may lie at another site", "energy_eV": -1.24, "lengths_Å": {"O99–H98": 1.47, "F97–H98": 0.98, "O99–H100": 0.97, "F97–H93": 1.78, "H100–O91": 1.96}, "stiff_vibrations_per_cm": [1649, 2817, 3589, 3812], "bonded_neighbours_Å": {"O91": "H96 0.96, Si74 1.62", "H93": "O92 0.97", "F97": "H98 0.98", "H98": "F97 0.98", "O99": "H101 0.96, H100 0.97", "H100": "O99 0.97"}, "bader_charges_e": {"O91": -1.48, "H93": 0.71, "F97": -0.84, "H98": 0.78, "O99": -1.31, "H100": 0.68, "sum over the atoms from the gas": -0.01}, "gap_eV": {"r²SCAN+rVV10": 5.94, "HSE06-D3(BJ)": 7.08}, "dipole_e_Å": -0.62}, {"state": "the path's start", "is": "a minimum", "energy_eV": -1.18, "lengths_Å": {"Si72–F97": 1.7, "O99–H98": 0.98, "O70–H100": 1.47, "F97–H98": 1.79, "O99–H100": 1.05, "Si72–O70": 1.7}, "other_bonds_since_the_reactants": "O50–Si71 formed"}, {"state": "saddle 1", "is": "a saddle", "energy_eV": -0.98, "lengths_Å": {"Si72–F97": 1.63, "O99–H98": 0.97, "O70–H100": 1.17, "F97–H98": 2.04, "O99–H100": 1.25, "Si72–O70": 1.85}, "angles_deg": {"H98–F97–Si72": 131, "O70–Si72–F97": 83, "F97–H98–O99": 114, "H100–O99–H98": 102, "O99–H100–O70": 176, "Si72–O70–H100": 113}, "stiff_vibrations_per_cm": [1314, 1649, 1684, 3276, 3722], "bonded_neighbours_Å": {"O70": "H100 1.17, Si79 1.65, Si72 1.85", "Si72": "F95 1.63, F97 1.63, F94 1.65, O60 1.63, O70 1.85", "F97": "Si72 1.63", "H98": "O99 0.97", "O99": "H98 0.97, H101 0.99, H100 1.25", "H100": "O70 1.17, O99 1.25"}, "bader_charges_e": {"O70": -1.56, "Si72": 3.29, "F97": -0.84, "H98": 0.69, "O99": -1.31, "H100": 0.68}, "gap_eV": {"r²SCAN+rVV10": 5.78, "HSE06-D3(BJ)": 6.93}, "dipole_e_Å": -0.81}, {"state": "intermediate 1", "is": "a minimum", "energy_eV": -1.01, "lengths_Å": {"Si72–F97": 1.61, "O99–H98": 0.97, "O70–H100": 1.07, "F97–H98": 2.18, "O99–H100": 1.4, "Si72–O70": 1.97}, "other_bonds_since_the_reactants": "O50–Si71 formed"}, {"state": "saddle 2", "is": "a saddle", "energy_eV": -0.98, "lengths_Å": {"Si72–F97": 1.58, "O99–H98": 0.97, "O70–H100": 1.02, "F97–H98": 2.37, "O99–H100": 1.55, "Si72–O70": 2.33}, "angles_deg": {"H98–F97–Si72": 141, "O70–Si72–F97": 75, "F97–H98–O99": 109, "H100–O99–H98": 104, "O99–H100–O70": 176, "Si72–O70–H100": 106}, "stiff_vibrations_per_cm": [1333, 1647, 2808, 3582, 3800], "bonded_neighbours_Å": {"O70": "H100 1.02, Si79 1.63", "Si72": "F95 1.58, F97 1.58, F94 1.61, O60 1.61", "F97": "Si72 1.58", "H98": "O99 0.97", "O99": "H98 0.97, H101 0.97", "H100": "O70 1.02"}, "bader_charges_e": {"O70": -1.52, "Si72": 3.28, "F97": -0.84, "H98": 0.66, "O99": -1.29, "H100": 0.69}, "gap_eV": {"r²SCAN+rVV10": 5.94, "HSE06-D3(BJ)": 7.09}, "dipole_e_Å": -0.77}, {"state": "intermediate 2", "is": "a minimum", "energy_eV": -0.99, "lengths_Å": {"Si72–F97": 1.57, "O99–H98": 0.96, "O70–H100": 1.0, "F97–H98": 2.48, "O99–H100": 1.61, "Si72–O70": 2.59}}, {"state": "intermediate 3", "is": "a minimum", "energy_eV": -1.01, "lengths_Å": {"Si72–F97": 1.57, "O99–H98": 0.97, "O70–H100": 0.99, "F97–H98": 2.84, "O99–H100": 1.67, "Si72–O70": 2.77}}, {"state": "saddle 3", "is": "a saddle", "energy_eV": -0.78, "lengths_Å": {"Si72–F97": 1.57, "O99–H98": 0.96, "O70–H100": 0.97, "F97–H98": 3.34, "O99–H100": 2.58, "Si72–O70": 2.86}, "angles_deg": {"H98–F97–Si72": 153, "O70–Si72–F97": 68, "F97–H98–O99": 118, "H100–O99–H98": 91, "O99–H100–O70": 177, "Si72–O70–H100": 110}, "stiff_vibrations_per_cm": [1612, 3743, 3756, 3859], "bonded_neighbours_Å": {"O70": "H100 0.97, Si79 1.63", "Si72": "F97 1.57, F95 1.57, F94 1.58, O60 1.60", "F97": "Si72 1.57", "H98": "O99 0.96", "O99": "H101 0.96, H98 0.96", "H100": "O70 0.97"}, "bader_charges_e": {"O70": -1.48, "Si72": 3.28, "F97": -0.83, "H98": 0.65, "O99": -1.28, "H100": 0.69}, "gap_eV": {"r²SCAN+rVV10": 5.92, "HSE06-D3(BJ)": 7.03}, "dipole_e_Å": -0.28}, {"state": "the path's end", "is": "a minimum", "energy_eV": -1.62, "lengths_Å": {"Si72–F97": 1.57, "O99–H98": 0.97, "O70–H100": 0.96, "F97–H98": 4.92, "O99–H100": 4.06, "Si72–O70": 2.81}, "stiff_vibrations_per_cm": [1530, 3670, 3776, 3787], "bonded_neighbours_Å": {"O70": "H100 0.96, Si79 1.63", "Si72": "F97 1.57, F95 1.57, F94 1.58, O60 1.60", "F97": "Si72 1.57", "H98": "O99 0.97", "O99": "H98 0.97, H101 0.97, Si71 1.84", "H100": "O70 0.96"}, "bader_charges_e": {"O70": -1.5, "Si72": 3.28, "F97": -0.83, "H98": 0.71, "O99": -1.36, "H100": 0.69}, "gap_eV": {"r²SCAN+rVV10": 5.73, "HSE06-D3(BJ)": 6.67}, "dipole_e_Å": -0.05, "other_bonds_since_the_reactants": "Si71–O99 formed"}, {"state": "the surface after the step", "is": "a minimum", "lengths_Å": {"Si72–F97": 1.57, "O70–H100": 0.96, "Si72–O70": 2.85}, "stiff_vibrations_per_cm": [3824], "bonded_neighbours_Å": {"O70": "H100 0.96, Si79 1.63", "Si72": "F97 1.57, F95 1.57, F94 1.58, O60 1.60", "F97": "Si72 1.57", "H100": "O70 0.96"}, "bader_charges_e": {"O70": -1.45, "Si72": 3.28, "F97": -0.83, "H100": 0.66}, "gap_eV": {"r²SCAN+rVV10": 5.97, "HSE06-D3(BJ)": 7.09}, "band_edges_from_the_vacuum_eV": {"r²SCAN+rVV10": {"highest_filled": -8.13, "lowest_empty": -2.16}, "HSE06-D3(BJ)": {"highest_filled": -9.07, "lowest_empty": -1.98}}, "dipole_e_Å": -0.57}, {"state": "the leaving gas", "is": "a molecule of H₂O", "lengths_Å": {"O99–H98": 0.96}, "stiff_vibrations_per_cm": [1637, 3782, 3886], "bonded_neighbours_Å": {"H98": "O99 0.96", "O99": "H98 0.96, H101 0.96"}, "bader_charges_e": {"H98": 0.63, "O99": -1.24}, "homo_lumo_gap_eV": {"r²SCAN+rVV10": 7.2, "HSE06-D3(BJ)": 7.95}}]}, "structures": {"about": "Positions in Å of the reacting groups and the atoms that hold them, with the vacuum along +z. The minima and saddles are r²SCAN+rVV10's. The slab is periodic in its plane, so two bonded atoms may be printed a cell apart.", "the path's start": "O60 8.07 5.99 13.10; O70 9.91 7.02 15.09; Si71 8.94 12.46 14.00; Si72 8.47 6.21 14.69; Si79 11.45 6.47 15.03; F94 7.48 5.74 15.89; F95 9.26 4.74 14.77; F97 7.71 7.73 14.76; H98 8.41 9.23 15.43; O99 9.36 9.38 15.67; H100 9.74 8.43 15.45; H101 9.70 10.07 15.00", "saddle 1": "O60 8.10 6.05 13.12; O70 9.78 7.07 14.96; Si71 8.95 12.42 14.04; Si72 8.16 6.22 14.74; Si79 11.34 6.52 14.96; F94 6.72 5.59 15.23; F95 8.93 4.89 15.28; F97 7.57 7.69 15.15; H98 8.51 9.40 15.75; O99 9.48 9.32 15.77; H100 9.67 8.17 15.33; H101 9.80 10.00 15.12", "saddle 2": "O60 8.05 6.06 13.12; O70 9.81 7.22 14.84; Si71 9.05 12.35 14.18; Si72 7.75 6.13 14.70; Si79 11.32 6.61 14.96; F94 6.30 5.47 14.87; F95 8.61 5.10 15.54; F97 7.42 7.53 15.35; H98 8.47 9.54 16.07; O99 9.42 9.39 16.14; H100 9.65 8.05 15.39; H101 9.80 10.02 15.50", "saddle 3": "O60 7.97 6.06 13.13; O70 9.91 7.62 14.76; Si71 9.15 12.23 14.28; Si72 7.48 6.12 14.65; Si79 11.31 6.83 15.00; F94 6.07 5.42 14.80; F95 8.47 5.31 15.56; F97 7.25 7.55 15.26; H98 8.33 10.48 16.44; O99 9.28 10.60 16.59; H100 9.77 8.43 15.27; H101 9.37 10.85 17.51", "the path's end": "O60 7.96 6.09 13.15; O70 9.87 7.57 14.83; Si71 9.19 12.28 14.40; Si72 7.42 6.20 14.65; Si79 11.30 6.81 14.97; F94 5.98 5.56 14.76; F95 8.35 5.37 15.62; F97 7.23 7.65 15.22; H98 10.32 11.31 16.31; O99 9.98 12.18 16.05; H100 9.84 8.46 14.44; H101 9.46 12.63 16.74"}, "notes_on_the_results": {"doubts": ["At the path's start F97–H98 parted already. No saddle was located for that, and one may lie higher.", "At saddle 3 none of the step's own bonds is clearly forming or breaking: each is either well beyond a bond's length or little changed by the unstable mode, in which H101 moves most. So it's either a very loose saddle or that of another motion on the way, such as a group's turning. Values that rest on it are this path's, and a better path may lie lower."]}, "run_times": ["search for the lowest product with the learned potential PET-MAD and D3(BJ), 3 runs (96 to 101 atoms): 516 to 661 s each on 16 vCPUs (AMD EPYC).", "relaxations with the learned potential PET-MAD and D3(BJ) (96 atoms): 519 s on 8 vCPUs (AMD EPYC).", "search for the step's paths with the learned potential PET-MAD and D3(BJ), 2 runs (101 atoms): 9,630 to 14,490 s each on 16 vCPUs (AMD EPYC).", "starts for a second search with the learned potential PET-MAD and D3(BJ), 2 runs (101 atoms): 301 to 490 s each on 8 vCPUs (AMD EPYC).", "searches for saddles and their ends with a learned potential, and not DFT, 2 runs (101 atoms): 117 to 137 s each on one shared H100.", "single points on a second search's paths with the learned potential PET-MAD and D3(BJ), 2 runs (101 atoms): 107 to 175 s each on 4 vCPUs (AMD EPYC, Intel Xeon).", "first guesses at the step's saddles with the learned potential PET-MAD and D3(BJ) (98 atoms): 391 s on 16 vCPUs (AMD EPYC).", "relaxations with a learned potential, and not DFT (98 atoms): 53 s on one shared H100.", "checks of the proposed structures with the learned potential PET-MAD and D3(BJ) (98 atoms): 25 s on 8 vCPUs (Intel Xeon).", "search for adsorbed complexes with the learned potential PET-MAD and D3(BJ), 2 runs (101 atoms): 1,000 to 1,007 s each on 16 vCPUs (AMD EPYC).", "single points of a molecule or a capped cluster in HSE06-D3(BJ), ωB97M-V, r²SCAN+rVV10, in a triple-zeta basis, in PySCF, 6 runs (28 to 33 atoms): 199 to 346 s each on 16 vCPUs (AMD EPYC, Intel Xeon).", "single points of a molecule or a capped cluster in HSE06-D3(BJ), ωB97M-V, r²SCAN+rVV10, in a triple-zeta basis, in PySCF, 3 runs (2 to 3 atoms): 7 to 12 s each on 8 vCPUs (AMD EPYC)."]}